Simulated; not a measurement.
{"formula": "CeB6", "space_group": "Pm-3m", "property": "relaxed structure and ground state", "method": {"name": "rVV10", "program": "VASP 6.6.1", "in_general": "The crystal is relaxed with density functional theory in VASP, a plane-wave PAW code, using rVV10, a nonlocal van der Waals functional, with spin. DFT starts from a learned potential's guess (PET-MAD or PET-OMat) where that lies near the starting structure, and from the starting structure too where the guess goes far. A few collinear magnetic orders are tried wherever a moment survives, and the relaxation keeps the starting symmetry unless such an order lowers it. All this is at 0 K, for perfectly ordered crystals, without zero-point energy, spin–orbit coupling or a Hubbard U. VASP gives the energies, forces and stresses, and our own optimiser moves the atoms and the cell, with the stress corrected for the finite cutoff."}, "notes": ["Ce's 4f electrons are in the valence. Functionals often place such levels poorly, and we haven't tested rVV10 on them."], "structure": {"cell": {"a": 4.122}, "sites": [["Ce", "1a", 0, 0, 0], ["B", "6f", 0.1986, 0.5, 0.5]], "relaxed_in": "rVV10", "starting_structure": "a measured one from the Crystallography Open Database", "before_relaxation": {"space_group": "Pm-3m", "cell": {"a": 4.141}, "sites": [["Ce", "1a", 0, 0, 0], ["B", "6f", 0.2011, 0.5, 0.5]]}}, "values": {"volume_Å3_per_atom": 10.01, "density_g_per_cm3": 4.86, "formation_energy_eV_per_atom": -0.514, "band_gap_eV": 0.0, "magnetic_order": "none"}, "measured": ["Measured at 298 K: a = 4.141 Å (Tanaka and Ōnuki, Acta Crystallographica B, 2002; COD 2103136). The relaxed volume is 1.4% smaller. In the measured cell, the relaxed fractional coordinates put every atom within 0.01 Å of its measured place."], "notes_on_the_results": {"notes": ["Relaxed CeB₆: space group Pm-3m, 7 atoms in the primitive cell, 10.01 Å³ per atom, 4.86 g/cm³", "Neighbours: Ce has 24 B at 3.03 Å. B has 5 B (1 at 1.64 and 4 at 1.76 Å) and 4 Ce at 3.03 Å.", "Formation energy: −0.514 eV per atom, from fcc Ce (space group Fm-3m) and α-rhombohedral B (space group R-3m).", "Magnetism: no moments survive from a start with parallel spins.", "Band gap (rVV10): none, so it is a metal. The density of states at the Fermi level, averaged over about 0.1 eV, is 0.90 per eV per atom."]}, "run_times": {"this_calculation": ["VASP, rVV10 single point, 2 runs (7 atoms): 24 s (686 k-points) and 37 s (54 k-points, spin-polarised, light settings) on 16 vCPUs.", "The learned potential PET-OMat, finite-difference Hessian to precondition DFT's relaxation (7 atoms): 8 s on 4 vCPUs (AMD EPYC).", "VASP, rVV10 relaxation (7 atoms, 256 k-points, 3 steps): 39 s on 16 vCPUs (AMD EPYC).", "VASP, rVV10 single point with band energies (7 atoms, 686 k-points, bands at 78 k-points): 33 s on 16 vCPUs (AMD EPYC).", "Together these used 36 vCPU-minutes."]}}